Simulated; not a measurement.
{"formula": "HfO2", "space_group": "P2_1/c", "property": "point defect", "of": {"defect": "Sn on Hf's site"}, "method": {"name": "HSE06 supercell at one k-point, with the atoms relaxed from where r²SCAN left them after a search in PBEsol, and corrected for its size, with r²SCAN's changes of energy in a larger supercell of 144 atoms", "program": "VASP 6.6.1, with our DFT code for the band gap and the permittivities, and pydefect 0.10.1 for the correction", "known_error": "This sort of defect wasn't checked systematically, but donors' levels deeper than 0.1 eV were 0.3 eV from measured ones on average, and anion vacancies' 0.5 eV; those tests had no larger supercell and no relaxation in the hybrid. This method failed a later check on impurities of many sorts, though it would have passed without the cases in Ge. It missed 11 of 52 measured levels, and we allowed at most a fifth. With each missed one put at a band edge, it was off by 17% of the gap on average, and a guess of mid-gap by 24%. That leaves out 54 more, which it hadn't settled or hadn't been run for. Of the 33 in hosts other than Ge it missed 2, and was off by 9%, against that guess's 24%."}, "notes": ["Charges from +2 to −2 were calculated, in a supercell of 72 atoms whose images lie 9.5 Å apart. There, at one mean-value k-point, away from Γ, VASP relaxed 47 defect structures with PBEsol, and then, with r²SCAN, the best at each charge that the defect held. A relaxation stops, often at its first step in the second functional, once it is predicted to gain under 4 meV more in the first or 8 meV in the second, and that gain is counted. One that runs out of steps may have up to 50 meV left. The size correction (after Kumagai and Oba) uses a static permittivity of 15 to 20 by axis.", "An electron that might trap itself beside it wasn't sought.", "The remaining notes are on the crystal's structure and ground state.", "The gap in r²SCAN is typically 20 to 30% too narrow, by our tests."], "caution": "Some of these results are doubtful; see the notes after them.", "structure": {"cell": {"a": 5.115, "b": 5.181, "c": 5.296, "beta": 99.48}, "sites": [["Hf", "4e", 0.2238, 0.0419, 0.2918], ["O", "4e", 0.0519, 0.7424, 0.5216], ["O", "4e", 0.4302, 0.1667, 0.6556]], "relaxed_in": "r²SCAN", "starting_structure": "a measured one from the Crystallography Open Database"}, "values": {"stable_charges": null, "transition_levels": null}, "ground_state": {"method": "r²SCAN", "program": "our DFT code", "energy_above_hull_meV_per_atom": 0, "magnetic_order": "none"}, "notes_on_the_results": {"notes": ["VASP then relaxed the perfect cell and five of the defect's structures in HSE06, on the same lattice. The perfect cell's atoms moved by up to 0.01 Å, which gained 0.02 eV, and the defect's structures were given the same moves beforehand. The valence-band top is the perfect cell's highest level, moved by r²SCAN's step from its k-point to the true top. The gap of 5.72 eV is HSE06's by our DFT code on r²SCAN's structure, plus the 0.03 eV by which relaxing widened it at the cell's k-point. These values leave out spin–orbit coupling, which hardly changes the ground state's gap.", "With r²SCAN, VASP also relaxed the states that are stable or nearly so in a larger supercell, of 144 atoms whose images lie 12.4 Å apart, and corrected them likewise. That changed their energies by +0.10 eV at +2, +0.02 eV at +1, 0.00 eV at 0, −0.02 eV at −1 and −0.10 eV at −2. HSE06 wasn't run in that cell, and its energies at those charges are given the same changes.", "Its levels in HSE06 aren't settled, since the study in r²SCAN, with self-interaction taken out, traps a hole on it, and the hybrid binds it less than that study does, and by under 0.6 eV if at all, starting from a structure from that study.", "Counting from the valence-band top, the study from r²SCAN's energies, in HSE06's gap of 5.69 eV on r²SCAN's structure, has (+2/+1) unsettled at 0.00 eV; (+1/0) at 0.48 eV; (0/−2) at 4.38 eV. That study's energy at a charge of +1 isn't plain r²SCAN's, whose self-interaction tends to spread a carrier. The trapped hole's energy is taken from its orbital, as calculated in the same structure without that carrier. Not all of that study's levels are settled.", "These further numbers aren't settled. By HSE06's own states, at +2, +1, 0, −1 and −2, the metastable (+1/0) lies 0.16 eV above the valence-band top, (+2/0) lies 0.39 eV above the valence-band top and (0/−2) lies 1.32 eV below the conduction-band bottom.", "This defect has settled charges or levels only in r²SCAN, so no other functional confirms them. The defect wasn't calculated in DD-RSH-CAM.", "Across a series of dopants on Hf's site in this crystal, r²SCAN and HSE06 agree on the trend of the levels that both give as values. Among 7 dopants, 18 pairs of those levels have the same charges and lie at least 5% of the gap apart in some functional, and both put 18 of these pairs in the same order. That leaves out any level that one of them doesn't settle, on which they may agree less. On whether a dopant can turn positive, negative, both or neither anywhere in the gap, they agree for 7 of the 7 whose stable charges both give. DD-RSH-CAM has too few of those levels to be compared."]}, "run_times": {"this_property": ["Our DFT code, r²SCAN single point (12 atoms, 72 k-points): 15 s on 4 vCPUs (Intel Xeon).", "Our DFT code, HSE06 single point with band energies (12 atoms, 40 k-points, bands at 5 k-points): 63 s on 16 vCPUs (Intel Xeon).", "Our DFT code, r²SCAN single point with band energies (12 atoms, 126 k-points, bands at 4 k-points): 15 s on 4 vCPUs (Intel Xeon).", "Our DFT code, r²SCAN DFPT Γ-point phonons, permittivity and Born charges with their ground state (12 atoms, 72 k-points, further k-points of its own for the field's response): 29 s on 16 vCPUs (Intel Xeon).", "pydefect, finite-size charge corrections, 61 runs: 1 to 7 s each on 4 vCPUs, summing to 2.3 min.", "Its runs, timed or not, include those on the perfect crystal, and the semilocal search for the defect's structures."]}}